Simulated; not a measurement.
{"formula": "Li4PtIrO6", "space_group": "C2", "property": "relaxed structure and formation energy", "method": {"name": "r²SCAN", "program": "Our DFT code, and our DFT code for spin–orbit coupling, in r²SCAN's locally collinear form", "known_error": "On oxides and halides in our tests, it missed measured formation enthalpies by 0.07 eV per atom and volumes by 1% on average. Its competing phases and elements may have used any of our builds. Put on one zero, their energies agreed within 0.13 meV per atom in nine of ten, but about one magnetic run in fifty ended in another state."}, "notes": ["A learned potential took the relaxation's first steps, and DFT finished it. No distortion of lower symmetry was looked for, except any that an order of spins or orbitals brings, so the crystal may be unstable against one.", "The values with spin–orbit coupling rest on a further run, with no atom moved and the spins started along c. All the others leave it out. In our tests on six compounds, our DFT code and VASP differed by 0.01 eV per atom on average in the coupling's effect on the formation energy.", "The hull is built from a list of measured and predicted phases of these elements, in the same method. Most of those were relaxed by a learned potential and then loosely by DFT, which in a few left the potential's cell as it was.", "In our tests the cohesive energies of 22 transition metals missed by 0.4 eV per atom on average, and a compound carries its elements' errors in proportion.", "A label such as Li1 counts that element's sites, in the structure's order.", "The formation energy is relative to bcc Li, fcc Pt, fcc Ir and O₂ molecules.", "Our list of phases has no other structure of this formula, so none was compared.", "Its gap is called direct or indirect in the zone of the magnetic cell, which is twice as large as the crystal's primitive cell and folds its bands.", "The magnetic orders were compared without spin–orbit coupling, which is strong on Ir, and can change which is lowest.", "r²SCAN can choose the wrong magnetic order, or give one to a crystal that really has none."], "caution": "Some of these results are doubtful; see the notes after them.", "values": {"formation_energy_eV_per_atom": -1.501, "energy_above_hull_meV_per_atom": 28, "cohesive_energy_eV_per_atom": 4.51, "band_gap_eV": 0.46, "gap_is_direct": false, "least_direct_gap_eV": 0.49, "density_g_per_cm3": 7.65, "volume_Å3_per_atom": 9.24, "magnetic_order": "antiferromagnetic", "kind_of_order_is_decided_in_this_method": true, "net_moment_μB_per_formula_unit": 0.0, "formation_energy_with_spin_orbit_eV_per_atom": -1.524, "band_gap_with_spin_orbit_eV": 0.51, "dimensions_of_bonding": 3, "is_polar": true, "nearest_neighbours_Å": {"Ir–O": 1.98, "Pt–O": 2.02, "Li–O": 2.06}, "neighbours": {"Li1 and Li2": "6 O at 2.06 to 2.23 Å [LiO₆ octahedron, angles 85 to 97°]", "Li3": "6 O (2 at 2.12, 2 at 2.13 and 2 at 2.23 Å) [LiO₆ octahedron]", "Li4": "6 O (2 at 2.07, 2 at 2.13 and 2 at 2.14 Å) [LiO₆ octahedron, angles 83 to 95°]", "Pt": "6 O (2 at 2.02, 2 at 2.03 and 2 at 2.05 Å) [PtO₆ octahedron, angles 84 to 94°]", "Ir": "6 O (2 at 1.98, 2 at 2.04 and 2 at 2.06 Å) [IrO₆ octahedron, angles 84 to 94°]", "O1, O2 and O3": "1 Ir at 1.98 to 2.06 Å, 1 Pt at 2.02 to 2.05 Å and 4 Li at 2.06 to 2.23 Å"}, "shortest_distances_of_other_pairs_Å": {"Li–Li": 2.82, "Li–Pt": 2.92, "Li–Ir": 2.92, "Pt–Ir": 2.96}, "lowest_mixture_of_other_formulas": [{"formula": "Li3IrO4", "space_group": "C2/m", "share_of_atoms": 0.533, "formation_energy_eV_per_atom": -1.658, "structure_is_from": "OQMD"}, {"formula": "Li2PtO3", "space_group": "C2", "share_of_atoms": 0.4, "formation_energy_eV_per_atom": -1.495, "structure_is_from": "the Materials Project"}, {"formula": "IrO2", "space_group": "P4_2/mnm", "share_of_atoms": 0.05, "formation_energy_eV_per_atom": -0.949, "structure_is_from": "the Materials Project"}, {"formula": "Pt", "share_of_atoms": 0.017}], "energy_above_that_mixture_meV_per_atom": 28}, "structure": {"cell": {"a": 5.255, "b": 8.854, "c": 5.09, "beta": 110.52}, "sites": [["Li", "2a", 0, 0, 0], ["Li", "2a", 0, 0.3187, 0], ["Li", "2a", 0, 0.6686, 0], ["Li", "2b", 0, 0.1674, 0.5], ["Pt", "2b", 0, 0.497, 0.5], ["Ir", "2b", 0, 0.8308, 0.5], ["O", "4c", 0.2389, 0.6646, 0.7394], ["O", "4c", 0.2503, 0.8365, 0.2653], ["O", "4c", 0.2482, 0.4864, 0.2724]], "relaxed_in": "r²SCAN", "before_relaxation": {"source": "a calculated one from the Open Quantum Materials Database", "space_group": "C2", "cell": {"a": 5.165, "b": 8.906, "c": 5.081, "beta": 110.05}, "sites": [["Li", "2a", 0, 0, 0], ["Li", "2a", 0, 0.3208, 0], ["Li", "2a", 0, 0.66, 0], ["Li", "2b", 0, 0.1604, 0.5], ["Pt", "2b", 0, 0.4938, 0.5], ["Ir", "2b", 0, 0.827, 0.5], ["O", "4c", 0.238, 0.6612, 0.7418], ["O", "4c", 0.2471, 0.832, 0.2616], ["O", "4c", 0.2492, 0.4875, 0.2624]]}}, "notes_on_the_results": {"notes": ["Through their 6 O, Li1 to Li3 each share edges with 8 Li, 2 Pt and 2 Ir, and corners with 2 Li (Li–O–Li 173 to 176°), 2 Pt and 2 Ir. Through its 6 O, Li4 shares edges with 6 Li, 3 Pt and 3 Ir, and corners with 6 Li (Li–O–Li 173 to 176°). Through its 6 O, Pt shares edges with 9 Li and 3 Ir, and corners with 6 Li. Through its 6 O, Ir shares edges with 9 Li and 3 Pt, and corners with 6 Li.", "Spin–orbit coupling changes the gap by at most a third, and on average narrows the direct gaps by under a third of the least one, so the bands are taken not to be inverted by it.", "Without a U, the gap in r²SCAN of a compound with moments on an open d shell can be several times too narrow.", "Spin–orbit coupling takes its largest spin moment from 0.47 to 0.17 μB.", "The two runs' gaps are 0.51 eV with the coupling and 0.48 eV without it. The gap with the coupling is given as it stands, so its difference from the ground state's own gap includes the change of PAW data. The spins' common axis was held where it started, and another may be lower in energy.", "With spin–orbit coupling, Ir's spin density can point many ways within each atom, and r²SCAN has no unique form for that. The run with it takes the locally collinear form, which follows the spin's direction at each point. The gap and Ir's spin can depend strongly on that choice, and on the code. The projected form, which is our DFT code's default and takes only the spin along one axis, tends to give narrower gaps, and the multicollinear form wider ones. None is known to be the most accurate. We haven't tested this form's energies or densities of states against another code."]}, "run_times": {"relaxation_and_ground_state": ["The learned potential PET-MAD, first guess at the structure, which DFT may not use (12 atoms): 11 s on 4 vCPUs (AMD EPYC).", "Our DFT code, r²SCAN single point, 5 runs (12 atoms): from 13 s (100 k-points, spin-polarised) to 29 s (192 k-points, spin-polarised, light settings) on 4 vCPUs, summing to 1.8 min.", "Our DFT code, r²SCAN single point, 8 runs (spin-polarised): from 9 s (12 atoms, 392 k-points) to 31 s (12 atoms, 8×8×8 k-mesh) on 16 vCPUs, summing to 2.6 min.", "Our DFT code, r²SCAN relaxation (12 atoms, 336 k-points, spin-polarised, 11 steps): 51 s on 16 vCPUs (Intel Xeon).", "Our DFT code, r²SCAN single point with band energies, 2 runs (24 atoms, 196 k-points, spin-polarised): 18 s (bands at 22 k-points) and 44 s (bands at 160 k-points) on 16 vCPUs (Intel Xeon).", "Our DFT code, r²SCAN single point with band energies (24 atoms, 60 k-points, bands at 13 k-points, spin-polarised): 53 s on 4 vCPUs (Intel Xeon).", "Our DFT code, r²SCAN+SOC single point with band energies (24 atoms, 60 k-points, bands at 13 k-points, with a search for the band edges over many further k-points): 7.2 min on 4 vCPUs (Intel Xeon).", "Together these used 1.9 vCPU-hours."]}}